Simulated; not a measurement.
{"formula": "Lu3U2O10", "space_group": "C2/m", "property": "magnetic ground state among collinear orders", "method": {"name": "r²SCAN+U (U = 1 eV on uranium)", "program": "dft", "known_error": "On oxides and halides of Ce and uranium we have tested it on only two measured magnets, which are too few to give its error."}, "notes": ["The moments are spins alone, and a site's is that within a sphere whose radius is about 0.4 of its atom's shortest bond.", "A label such as O1 counts that element's sites, in the structure's order.", "The values with spin–orbit coupling rest on a further run, with no atom moved and the spins started along c. All the others leave it out.", "The moments on uranium are the spins alone, without the orbital moment, which opposes the spin and is usually as large or larger. The real moments on uranium, and their order, may be quite different, or they may vanish.", "In our tests on UO₂, CeO₂ and CeF₃, the gap in r²SCAN+U was about 1 to 3 eV too narrow (against the measured gaps in Chen and Kaltsoyannis, J. Phys. Chem. C 126, 11426, 2022; Lukens et al., Chemical Science, 2023; and Itoh et al., Journal of Luminescence, 2009)."], "caution": "Some of these results are doubtful; see the notes after them.", "values": {"magnetic_order": "ferromagnetic", "kind_of_order_is_decided_in_this_method": false, "net_moment_μB_per_formula_unit": 1.0, "magnetisation_T": 0.064, "site_moments_μB": {"U": 0.53, "O1": -0.05}, "with_spin_orbit": {"sizes_of_spin_moments_μB": {"U": 0.45}, "net_spin_moment_μB_per_formula_unit": 0.87}, "without_it_on_the_same_k_points": {"sizes_of_spin_moments_μB": {"U": 0.53}, "net_spin_moment_μB_per_formula_unit": 1.0}}, "structure": {"cell": {"a": 11.578, "b": 5.27, "c": 8.234, "beta": 133.35}, "sites": [["Lu", "2a", 0, 0, 0], ["Lu", "4i", 0.3964, 0, 0.596], ["U", "4i", 0.1987, 0, 0.795], ["O", "4h", 0, 0.2386, 0.5], ["O", "8j", 0.1031, 0.2499, 0.8942], ["O", "8j", 0.2026, 0.2547, 0.2933]], "relaxed_in": "r²SCAN+U (U = 1 eV on uranium)", "starting_structure": "a guess, made by putting other elements into another crystal's structure, and relaxing or resizing it with learned potentials"}, "ground_state": {"method": "r²SCAN+U", "program": "dft", "energy_above_hull_meV_per_atom": 18}, "notes_on_the_results": {"notes": ["By their coarse meshes of k-points, the list's energies can be several meV off.", "The magnetic order is undecided, since the lowest states are too close to rank with confidence. One of them has opposed spins and no net moment, and the values are for another.", "This is the lowest state found from 16 collinear starts. The list's distances and energies, per U, are from rougher runs with fewer k-points, on the structure relaxed from parallel spins. With the full k-points, and relaxed only where that promised a gain, the best other state lies 0.1 meV per U higher. In the rougher runs, an opposed order at +1.4 meV per U has a gap in r²SCAN+U that is 0.20 eV wider than parallel spins'. The list leaves out further states, from +1.5 up.", "The electrons with a U may settle in several states, and this is the lowest that a search found in this cell."]}}